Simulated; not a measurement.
{"series": "direct exchange between the top two layers, as the cover changes (dopant: Sn; crystal: Si; face: (001)-2×1; strain: strained by −1.5% in its plane)", "what_changes": "the cover", "about": "These values are gathered from the members' own records, and the series may have further members that aren't given here. A pair of members is compared in the methods that have both. The methods disagree on it if two put it in opposite orders, each by more than any stated margin, and it's otherwise too close to tell if one is within that margin. Signs are counted likewise. A percentage is null where the mean size is within the margin. Agreement between methods doesn't show that they're right.", "quantities": [{"quantity": "the barrier from the lowest earlier minimum on the surface to the saddle, in eV", "methods_and_checks": [{"for": ["Cl", "none"], "about": "Plane-wave PAW DFT on slabs in the DFT code, with no zero-point terms. A learned potential proposed the structures, r²SCAN+rVV10 converged them, and any other method is a single point on those. This sort of step hasn't been checked against measurements. Where 17 of our saddles' energies from the gas were set against experiments, mostly for small molecules on silicon and metals, r²SCAN+rVV10 was off by 0.38 eV on average (70% of their mean size), and too low in 16. On the same structures the error was 0.30 eV (55%) in rev-vdW-DF2, 0.28 eV (51%) in RPBE. RPBE has no dispersion term, so can put a state that dispersion binds, as it does a large adsorbed molecule, far too high. The methods' agreement is therefore also counted without it."}, {"for": ["H"], "about": "Plane-wave PAW DFT on slabs in the DFT code, with no zero-point terms. A learned potential proposed the structures, r²SCAN+rVV10 converged them, and any other method is a single point on those. This sort of step hasn't been checked against measurements. Where 17 of our saddles' energies from the gas were set against experiments, mostly for small molecules on silicon and metals, r²SCAN+rVV10 was off by 0.38 eV on average (70% of their mean size), and too low in 16. On the same structures the error was 0.30 eV (55%) in rev-vdW-DF2, 0.28 eV (51%) in RPBE. RPBE has no dispersion term, so can put a state that dispersion binds, as it does a large adsorbed molecule, far too high. The methods' agreement is therefore also counted without it. A value “on a cluster” is a hybrid's on the slab, corrected to the named method on a cluster that is cut from it, and so isn't independent of that hybrid's."}], "members": [{"member": "Cl", "r²SCAN+rVV10": 2.8, "HSE06-D3(BJ)": 3.1, "rev-vdW-DF2": 2.41, "RPBE": 2.4}, {"member": "H", "r²SCAN+rVV10": 3.03, "HSE06-D3(BJ)": 3.18, "rev-vdW-DF2": 2.59, "RPBE": 2.53, "ωB97M-V on a cluster": 3.37}, {"member": "none", "note": "Its own record lists a doubt. In one of its states a bare dimer is flat, and the methods disagree on what that costs.", "r²SCAN+rVV10": 0.93, "HSE06-D3(BJ)": 1.04, "rev-vdW-DF2": 0.88, "RPBE": 0.95}], "agreement": {"margin": 0.03, "all methods but RPBE and ωB97M-V on a cluster": {"on_each_member's_sign": {"agree": 3, "disagree": 0}, "on_each_pair's_order": {"agree": 3, "disagree": 0}}, "all methods": {"on_each_member's_sign": {"agree": 3, "disagree": 0}, "on_each_pair's_order": {"agree": 3, "disagree": 0}}, "HSE06-D3(BJ) against r²SCAN+rVV10": {"on_each_member's_sign": {"agree": 3, "disagree": 0}, "on_each_pair's_order": {"agree": 3, "disagree": 0}, "mean_difference": 0.187, "mean_absolute_difference_as_percent_of_the_mean_size": 8.3, "mean_absolute_difference_in_changes_between_members_as_percent_of_their_mean_size": 9.0}, "rev-vdW-DF2 against r²SCAN+rVV10": {"on_each_member's_sign": {"agree": 3, "disagree": 0}, "on_each_pair's_order": {"agree": 3, "disagree": 0}, "mean_difference": -0.293, "mean_absolute_difference_as_percent_of_the_mean_size": 13.0, "mean_absolute_difference_in_changes_between_members_as_percent_of_their_mean_size": 18.6}, "RPBE against r²SCAN+rVV10": {"on_each_member's_sign": {"agree": 3, "disagree": 0}, "on_each_pair's_order": {"agree": 3, "disagree": 0}, "mean_difference": -0.293, "mean_absolute_difference_as_percent_of_the_mean_size": 13.6, "mean_absolute_difference_in_changes_between_members_as_percent_of_their_mean_size": 24.8}}}, {"quantity": "the largest rise on the whole way from the reactants to the products, any desorption included, in eV", "methods_and_checks": [{"for": ["Cl", "none"], "about": "Plane-wave PAW DFT on slabs in the DFT code, with no zero-point terms. A learned potential proposed the structures, r²SCAN+rVV10 converged them, and any other method is a single point on those. This sort of step hasn't been checked against measurements. Where 17 of our saddles' energies from the gas were set against experiments, mostly for small molecules on silicon and metals, r²SCAN+rVV10 was off by 0.38 eV on average (70% of their mean size), and too low in 16. On the same structures the error was 0.30 eV (55%) in rev-vdW-DF2, 0.28 eV (51%) in RPBE. RPBE has no dispersion term, so can put a state that dispersion binds, as it does a large adsorbed molecule, far too high. The methods' agreement is therefore also counted without it."}, {"for": ["H"], "about": "Plane-wave PAW DFT on slabs in the DFT code, with no zero-point terms. A learned potential proposed the structures, r²SCAN+rVV10 converged them, and any other method is a single point on those. This sort of step hasn't been checked against measurements. Where 17 of our saddles' energies from the gas were set against experiments, mostly for small molecules on silicon and metals, r²SCAN+rVV10 was off by 0.38 eV on average (70% of their mean size), and too low in 16. On the same structures the error was 0.30 eV (55%) in rev-vdW-DF2, 0.28 eV (51%) in RPBE. RPBE has no dispersion term, so can put a state that dispersion binds, as it does a large adsorbed molecule, far too high. The methods' agreement is therefore also counted without it. A value “on a cluster” is a hybrid's on the slab, corrected to the named method on a cluster that is cut from it, and so isn't independent of that hybrid's."}], "members": [{"member": "Cl", "r²SCAN+rVV10": 2.8, "HSE06-D3(BJ)": 3.1, "rev-vdW-DF2": 2.41, "RPBE": 2.4}, {"member": "H", "r²SCAN+rVV10": 3.03, "HSE06-D3(BJ)": 3.18, "rev-vdW-DF2": 2.59, "RPBE": 2.53, "ωB97M-V on a cluster": 3.37}, {"member": "none", "note": "Its own record lists a doubt. In one of its states a bare dimer is flat, and the methods disagree on what that costs.", "r²SCAN+rVV10": 0.93, "HSE06-D3(BJ)": 1.04, "rev-vdW-DF2": 0.88, "RPBE": 0.95}], "agreement": {"margin": 0.03, "all methods but RPBE and ωB97M-V on a cluster": {"on_each_member's_sign": {"agree": 3, "disagree": 0}, "on_each_pair's_order": {"agree": 3, "disagree": 0}}, "all methods": {"on_each_member's_sign": {"agree": 3, "disagree": 0}, "on_each_pair's_order": {"agree": 3, "disagree": 0}}, "HSE06-D3(BJ) against r²SCAN+rVV10": {"on_each_member's_sign": {"agree": 3, "disagree": 0}, "on_each_pair's_order": {"agree": 3, "disagree": 0}, "mean_difference": 0.187, "mean_absolute_difference_as_percent_of_the_mean_size": 8.3, "mean_absolute_difference_in_changes_between_members_as_percent_of_their_mean_size": 9.0}, "rev-vdW-DF2 against r²SCAN+rVV10": {"on_each_member's_sign": {"agree": 3, "disagree": 0}, "on_each_pair's_order": {"agree": 3, "disagree": 0}, "mean_difference": -0.293, "mean_absolute_difference_as_percent_of_the_mean_size": 13.0, "mean_absolute_difference_in_changes_between_members_as_percent_of_their_mean_size": 18.6}, "RPBE against r²SCAN+rVV10": {"on_each_member's_sign": {"agree": 3, "disagree": 0}, "on_each_pair's_order": {"agree": 3, "disagree": 0}, "mean_difference": -0.293, "mean_absolute_difference_as_percent_of_the_mean_size": 13.6, "mean_absolute_difference_in_changes_between_members_as_percent_of_their_mean_size": 24.8}}}, {"quantity": "the reaction energy, in eV", "methods_and_checks": [{"for": ["Cl", "none"], "about": "Plane-wave PAW DFT on slabs in the DFT code, with no zero-point terms. A learned potential proposed the structures, r²SCAN+rVV10 converged them, and any other method is a single point on those. This sort of step hasn't been checked against measurements. Where 17 of our saddles' energies from the gas were set against experiments, mostly for small molecules on silicon and metals, r²SCAN+rVV10 was off by 0.38 eV on average (70% of their mean size), and too low in 16. On the same structures the error was 0.30 eV (55%) in rev-vdW-DF2, 0.28 eV (51%) in RPBE. RPBE has no dispersion term, so can put a state that dispersion binds, as it does a large adsorbed molecule, far too high. The methods' agreement is therefore also counted without it."}, {"for": ["H"], "about": "Plane-wave PAW DFT on slabs in the DFT code, with no zero-point terms. A learned potential proposed the structures, r²SCAN+rVV10 converged them, and any other method is a single point on those. This sort of step hasn't been checked against measurements. Where 17 of our saddles' energies from the gas were set against experiments, mostly for small molecules on silicon and metals, r²SCAN+rVV10 was off by 0.38 eV on average (70% of their mean size), and too low in 16. On the same structures the error was 0.30 eV (55%) in rev-vdW-DF2, 0.28 eV (51%) in RPBE. RPBE has no dispersion term, so can put a state that dispersion binds, as it does a large adsorbed molecule, far too high. The methods' agreement is therefore also counted without it. A value “on a cluster” is a hybrid's on the slab, corrected to the named method on a cluster that is cut from it, and so isn't independent of that hybrid's."}], "members": [{"member": "Cl", "r²SCAN+rVV10": -0.05, "HSE06-D3(BJ)": -0.02, "rev-vdW-DF2": -0.06, "RPBE": -0.12}, {"member": "H", "r²SCAN+rVV10": -0.02, "HSE06-D3(BJ)": -0.01, "rev-vdW-DF2": -0.04, "RPBE": -0.06, "ωB97M-V on a cluster": 0.04}, {"member": "none", "note": "Its own record lists a doubt. In one of its states a bare dimer is flat, and the methods disagree on what that costs.", "r²SCAN+rVV10": -0.77, "HSE06-D3(BJ)": -0.75, "rev-vdW-DF2": -0.81, "RPBE": -0.84}], "agreement": {"margin": 0.03, "all methods but RPBE and ωB97M-V on a cluster": {"on_each_member's_sign": {"agree": 1, "disagree": 0, "too_close_to_tell": 2}, "on_each_pair's_order": {"agree": 2, "disagree": 0, "too_close_to_tell": 1}}, "all methods": {"on_each_member's_sign": {"agree": 1, "disagree": 1, "too_close_to_tell": 1}, "on_each_pair's_order": {"agree": 2, "disagree": 0, "too_close_to_tell": 1}}, "HSE06-D3(BJ) against r²SCAN+rVV10": {"on_each_member's_sign": {"agree": 1, "disagree": 0, "too_close_to_tell": 2}, "on_each_pair's_order": {"agree": 2, "disagree": 0, "too_close_to_tell": 1}, "mean_difference": 0.02, "mean_absolute_difference_as_percent_of_the_mean_size": 7.1, "mean_absolute_difference_in_changes_between_members_as_percent_of_their_mean_size": 2.7}, "rev-vdW-DF2 against r²SCAN+rVV10": {"on_each_member's_sign": {"agree": 2, "disagree": 0, "too_close_to_tell": 1}, "on_each_pair's_order": {"agree": 2, "disagree": 0, "too_close_to_tell": 1}, "mean_difference": -0.0233, "mean_absolute_difference_as_percent_of_the_mean_size": 8.3, "mean_absolute_difference_in_changes_between_members_as_percent_of_their_mean_size": 4.0}, "RPBE against r²SCAN+rVV10": {"on_each_member's_sign": {"agree": 2, "disagree": 0, "too_close_to_tell": 1}, "on_each_pair's_order": {"agree": 2, "disagree": 0, "too_close_to_tell": 1}, "mean_difference": -0.06, "mean_absolute_difference_as_percent_of_the_mean_size": 21.4, "mean_absolute_difference_in_changes_between_members_as_percent_of_their_mean_size": 4.0}}}]}